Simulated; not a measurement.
{"formula": "ZnGaAlO4", "space_group": "Imma", "property": "shifts of the vibrations at Γ with pressure", "method": {"name": "harmonic modes at Γ, from force constants by perturbation theory in r²SCAN, in cells with 2% less and more volume, with the shape and atoms relaxed", "program": "The DFT code, with our own scripts for the modes and their slopes", "known_error": "In our tests on 14 insulators without moments, half of 62 measured slopes, all under 10 cm⁻¹ per GPa, were met within 0.4, and nine in ten within 1.1."}, "notes": ["A Grüneisen parameter is −d ln ν/d ln V, and a slope is that times the frequency over the bulk modulus, both at zero pressure and 0 K.", "In our tests, two codes' Grüneisen parameters differed by up to 0.15 for lines above 170 cm⁻¹, and mostly by up to 0.4 for those from 90 to 150, and none under 90 was compared. For a line near 90 cm⁻¹ that pressure softens fast, they were −5.9 and −4.4.", "Polar modes are taken at their transverse frequencies.", "The remaining notes are on the crystal's structure and ground state.", "The gap in r²SCAN is typically 20 to 30% too narrow, by our tests."], "structure": {"cell": {"a": 5.76, "b": 5.835, "c": 8.22}, "sites": [["Zn", "4e", 0, 0.25, 0.6266], ["Ga", "4a", 0, 0, 0], ["Al", "4c", 0.25, 0.25, 0.25], ["O", "8h", 0, 0.0309, 0.2414], ["O", "8i", 0.2298, 0.25, 0.0176]], "relaxed_in": "r²SCAN", "starting_structure": "a calculated one from the Alexandria database"}, "values": {"highest_mode_slope_cm-1_per_GPa": 4.6, "highest_mode_gruneisen_parameter": 1.28, "least_gruneisen_parameter_of_modes_from_50_cm-1": 0.39, "modes": [{"frequency_cm-1": 154, "symmetry": "B2u", "allowed_in": "infrared", "gruneisen_parameter": 0.5, "slope_cm-1_per_GPa": 0.4, "kinetic_energy_and_motion": "Ga 80%"}, {"frequency_cm-1": 163, "symmetry": "Au", "allowed_in": "neither Raman nor infrared", "gruneisen_parameter": 0.4, "slope_cm-1_per_GPa": 0.3, "kinetic_energy_and_motion": "Ga 85%"}, {"frequency_cm-1": 179, "symmetry": "B2u", "allowed_in": "infrared", "gruneisen_parameter": 0.93, "slope_cm-1_per_GPa": 0.8, "kinetic_energy_and_motion": "Zn 54%, Ga 37%"}, {"frequency_cm-1": 184, "symmetry": "B3g", "allowed_in": "Raman", "gruneisen_parameter": 1.11, "slope_cm-1_per_GPa": 1.0, "kinetic_energy_and_motion": "Zn 94%"}, {"frequency_cm-1": 188, "symmetry": "Ag", "allowed_in": "Raman", "gruneisen_parameter": 1.05, "slope_cm-1_per_GPa": 1.0, "kinetic_energy_and_motion": "Zn 94%"}, {"frequency_cm-1": 189, "symmetry": "B2g", "allowed_in": "Raman", "gruneisen_parameter": 0.93, "slope_cm-1_per_GPa": 0.9, "kinetic_energy_and_motion": "Zn 95%"}, {"frequency_cm-1": 193, "symmetry": "B1u", "allowed_in": "infrared", "gruneisen_parameter": 0.86, "slope_cm-1_per_GPa": 0.8, "kinetic_energy_and_motion": "Zn 56%, Ga 26%"}, {"frequency_cm-1": 202, "symmetry": "B3u", "allowed_in": "infrared", "gruneisen_parameter": 0.39, "slope_cm-1_per_GPa": 0.4, "kinetic_energy_and_motion": "Zn 38%, Ga 30%, Al 21%"}, {"frequency_cm-1": 215, "symmetry": "B3u", "allowed_in": "infrared", "gruneisen_parameter": 0.46, "slope_cm-1_per_GPa": 0.5, "kinetic_energy_and_motion": "Al 43%, O 26%, Zn 24%"}, {"frequency_cm-1": 268, "symmetry": "B1u", "allowed_in": "infrared", "gruneisen_parameter": 1.22, "slope_cm-1_per_GPa": 1.6, "kinetic_energy_and_motion": "Ga 72%, Al 19%"}, {"frequency_cm-1": 334, "symmetry": "Au", "allowed_in": "neither Raman nor infrared", "gruneisen_parameter": 1.19, "slope_cm-1_per_GPa": 1.9, "kinetic_energy_and_motion": "Al 80%"}, {"frequency_cm-1": 338, "symmetry": "B3g", "allowed_in": "Raman", "gruneisen_parameter": 1.68, "slope_cm-1_per_GPa": 2.8, "kinetic_energy_and_motion": "O 100%"}, {"frequency_cm-1": 345, "symmetry": "B1g", "allowed_in": "Raman", "gruneisen_parameter": 1.64, "slope_cm-1_per_GPa": 2.8, "kinetic_energy_and_motion": "O 100%"}, {"frequency_cm-1": 355, "symmetry": "B2g", "allowed_in": "Raman", "gruneisen_parameter": 1.6, "slope_cm-1_per_GPa": 2.8, "kinetic_energy_and_motion": "O 100%; stretches Al–O"}, {"frequency_cm-1": 368, "symmetry": "B2u", "allowed_in": "infrared", "gruneisen_parameter": 1.98, "slope_cm-1_per_GPa": 3.6, "kinetic_energy_and_motion": "O 44%, Ga 38%"}, {"frequency_cm-1": 376, "symmetry": "B1u", "allowed_in": "infrared", "gruneisen_parameter": 1.81, "slope_cm-1_per_GPa": 3.3, "kinetic_energy_and_motion": "Ga 50%, O 33%"}, {"frequency_cm-1": 393, "symmetry": "B1g", "allowed_in": "Raman", "gruneisen_parameter": 1.3, "slope_cm-1_per_GPa": 2.5, "kinetic_energy_and_motion": "O 100%"}, {"frequency_cm-1": 394, "symmetry": "Ag", "allowed_in": "Raman", "gruneisen_parameter": 1.29, "slope_cm-1_per_GPa": 2.5, "kinetic_energy_and_motion": "O 100%"}, {"frequency_cm-1": 434, "symmetry": "B3u", "allowed_in": "infrared", "gruneisen_parameter": 1.0, "slope_cm-1_per_GPa": 2.1, "kinetic_energy_and_motion": "O 59%, Ga 25%"}, {"frequency_cm-1": 434, "symmetry": "B2u", "allowed_in": "infrared", "gruneisen_parameter": 1.59, "slope_cm-1_per_GPa": 3.4, "kinetic_energy_and_motion": "O 94%"}, {"frequency_cm-1": 445, "symmetry": "Au", "allowed_in": "neither Raman nor infrared", "gruneisen_parameter": 1.83, "slope_cm-1_per_GPa": 4.0, "kinetic_energy_and_motion": "O 85%; stretches Al–O"}, {"frequency_cm-1": 458, "symmetry": "B3u", "allowed_in": "infrared", "gruneisen_parameter": 2.04, "slope_cm-1_per_GPa": 4.6, "kinetic_energy_and_motion": "Al 54%, O 44%; stretches Al–O"}, {"frequency_cm-1": 468, "symmetry": "B3u", "allowed_in": "infrared", "gruneisen_parameter": 1.56, "slope_cm-1_per_GPa": 3.6, "kinetic_energy_and_motion": "O 54%, Al 41%; stretches Al–O"}, {"frequency_cm-1": 475, "symmetry": "B3g", "allowed_in": "Raman", "gruneisen_parameter": 2.04, "slope_cm-1_per_GPa": 4.8, "kinetic_energy_and_motion": "O 95%; stretches Zn–O"}, {"frequency_cm-1": 485, "symmetry": "Ag", "allowed_in": "Raman", "gruneisen_parameter": 1.87, "slope_cm-1_per_GPa": 4.4, "kinetic_energy_and_motion": "O 95%; stretches Zn–O"}, {"frequency_cm-1": 490, "symmetry": "B2g", "allowed_in": "Raman", "gruneisen_parameter": 1.73, "slope_cm-1_per_GPa": 4.1, "kinetic_energy_and_motion": "O 96%; stretches Zn–O"}, {"frequency_cm-1": 497, "symmetry": "B1u", "allowed_in": "infrared", "gruneisen_parameter": 1.16, "slope_cm-1_per_GPa": 2.8, "kinetic_energy_and_motion": "Al 51%, O 42%; stretches Al–O"}, {"frequency_cm-1": 500, "symmetry": "B2u", "allowed_in": "infrared", "gruneisen_parameter": 1.13, "slope_cm-1_per_GPa": 2.8, "kinetic_energy_and_motion": "O 49%, Al 43%"}, {"frequency_cm-1": 569, "symmetry": "B1u", "allowed_in": "infrared", "gruneisen_parameter": 1.13, "slope_cm-1_per_GPa": 3.1, "kinetic_energy_and_motion": "Al 56%, O 32%"}, {"frequency_cm-1": 577, "symmetry": "Au", "allowed_in": "neither Raman nor infrared", "gruneisen_parameter": 1.11, "slope_cm-1_per_GPa": 3.1, "kinetic_energy_and_motion": "O 99%"}, {"frequency_cm-1": 581, "symmetry": "B1u", "allowed_in": "infrared", "gruneisen_parameter": 1.2, "slope_cm-1_per_GPa": 3.4, "kinetic_energy_and_motion": "O 88%; stretches Al–O"}, {"frequency_cm-1": 599, "symmetry": "B2u", "allowed_in": "infrared", "gruneisen_parameter": 1.7, "slope_cm-1_per_GPa": 5.0, "kinetic_energy_and_motion": "O 69%, Al 26%; stretches Al–O and Zn–O"}, {"frequency_cm-1": 607, "symmetry": "B1u", "allowed_in": "infrared", "gruneisen_parameter": 1.62, "slope_cm-1_per_GPa": 4.8, "kinetic_energy_and_motion": "O 60%, Al 37%; stretches Al–O"}, {"frequency_cm-1": 608, "symmetry": "B3u", "allowed_in": "infrared", "gruneisen_parameter": 1.7, "slope_cm-1_per_GPa": 5.1, "kinetic_energy_and_motion": "O 79%, Al 16%; stretches Al–O and Zn–O"}, {"frequency_cm-1": 630, "symmetry": "B3g", "allowed_in": "Raman", "gruneisen_parameter": 1.23, "slope_cm-1_per_GPa": 3.8, "kinetic_energy_and_motion": "O 99%"}, {"frequency_cm-1": 632, "symmetry": "B2g", "allowed_in": "Raman", "gruneisen_parameter": 1.22, "slope_cm-1_per_GPa": 3.8, "kinetic_energy_and_motion": "O 99%; stretches Al–O and Zn–O"}, {"frequency_cm-1": 632, "symmetry": "Ag", "allowed_in": "Raman", "gruneisen_parameter": 1.23, "slope_cm-1_per_GPa": 3.8, "kinetic_energy_and_motion": "O 99%"}, {"frequency_cm-1": 729, "symmetry": "B1u", "allowed_in": "infrared", "gruneisen_parameter": 1.34, "slope_cm-1_per_GPa": 4.8, "kinetic_energy_and_motion": "O 99%; stretches Zn–O"}, {"frequency_cm-1": 741, "symmetry": "Ag", "allowed_in": "Raman", "gruneisen_parameter": 1.28, "slope_cm-1_per_GPa": 4.6, "kinetic_energy_and_motion": "O 100%; stretches Zn–O"}], "bulk_modulus_GPa": 205, "percent_change_of_axes_for_1_percent_of_volume": {"a": 0.36, "b": 0.32, "c": 0.32}}, "ground_state": {"method": "r²SCAN", "program": "dft", "energy_above_hull_meV_per_atom": 8, "magnetic_order": "none"}, "notes_on_the_results": {"notes": ["A separate calculation of its harmonic spectrum, by frozen waves, found no imaginary mode at its own wavevectors."]}, "run_times": {"this_property": ["r²SCAN relaxation in a fixed cell, 2 runs (14 atoms, 300 k-points): 24 s (4 steps) and 26 s (1 step) on 4 vCPUs (Intel Xeon).", "r²SCAN relaxation in a fixed cell, 2 runs (14 atoms, 300 k-points, 4 steps): 17 to 24 s each on 16 vCPUs (AMD EPYC).", "r²SCAN relaxation in a fixed cell, 2 runs (14 atoms, 300 k-points): 10 s (1 step) and 10 s (2 steps) on 16 vCPUs (AMD EPYC).", "r²SCAN DFPT Γ-point phonons with their ground state, 3 runs (14 atoms, 4×4×4 k-mesh): 15 to 17 s each on 16 vCPUs (AMD EPYC), summing to 49 s.", "Together these used 33 vCPU-minutes."]}}